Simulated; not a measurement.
{"formula": "Li3La2CeS6", "space_group": "C2/m", "property": "Bader charges", "method": {"name": "r²SCAN, with Bader's analysis of the density", "program": "our DFT code", "known_error": "In our tests on over 100 crystals, our DFT code's and VASP's mean charges of an element differed by 0.01 e in the median, and by about 0.3 e at most, in perchlorates, where our DFT code's match a calculation with all the electrons."}, "notes": ["A Bader charge is not an oxidation state: in a salt it's usually smaller, and in an alloy it also counts how the atoms share the space.", "Our own script averages the atoms' charges, and gives any maximum of the density on a bond between two like atoms of a non-metal or metalloid to those atoms.", "The remaining notes are on the crystal's structure and ground state.", "r²SCAN leaves the 4f electron of trivalent Ce at the Fermi level, which can make an insulator a metal. A partly filled 4f shell has several states in r²SCAN, and a calculation can end in one that is up to 0.1 eV per atom above the lowest.", "Beside the open 4f shell of trivalent Ce, Eu or Yb, the gap in r²SCAN usually opens at the 4f levels, and was 4 to 8 times too narrow in our tests on five oxides.", "r²SCAN can choose the wrong magnetic order, or give one to a crystal that really has none."], "caution": "The crystal's structure or ground state is in some doubt; see the notes after the results.", "structure": {"cell": {"a": 7.172, "b": 12.439, "c": 6.641, "beta": 110.99}, "sites": [["Li", "2a", 0, 0, 0], ["Li", "4g", 0, 0.3402, 0], ["La", "4h", 0, 0.1672, 0.5], ["Ce", "2d", 0, 0.5, 0.5], ["S", "4i", 0.2549, 0, 0.7563], ["S", "8j", 0.2499, 0.3352, 0.7565]], "relaxed_in": "r²SCAN", "starting_structure": "a calculated one from the Alexandria database"}, "values": {"mean_charges_e": {"Li": 0.92, "La": 1.9, "Ce": 1.86, "S": -1.4}, "mean_basin_volumes_Å3": {"Li": 4.2, "La": 20.8, "Ce": 20.0, "S": 33.7}}, "ground_state": {"method": "r²SCAN", "program": "our DFT code", "energy_above_hull_meV_per_atom": 56, "magnetic_order": "ferromagnetic", "kind_of_order_is_decided_in_this_method": false}, "notes_on_the_results": {"notes": ["The remaining notes are on the crystal's structure and ground state.", "The magnetic order is undecided, since the lowest states are too close to rank with confidence."]}, "run_times": {"this_property": ["Our DFT code, r²SCAN single point with Bader charges (12 atoms, 160 k-points, spin-polarised): 46 s on 16 vCPUs (Intel Xeon)."]}}